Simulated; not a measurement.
{"material": "amorphous SiO₂/largely crystalline HfO₂ with an oxide layer of 50% Li and 50% Sr", "family": "dipole layers between amorphous silica and largely crystalline hafnia", "design": {"dopant": "Sr", "codopant": "Li", "share": 50}, "added_cations_1e14_per_cm2": {"Li": 3.63, "Sr": 3.63}, "method": "Learned potentials made this structure. NEP89 quenched the two films, and PET-MAD relaxed them, and then, with every mass set to 25 u, melted the middle of the stack at 5000 K, held it at 3200 K for 4.5 ps, cooled it to 1400 K in 9 ps and then to 100 K, and relaxed it. r²SCAN at 500 eV (PAW, Γ point, dipole correction) then relaxed it for up to 12 steps, towards 0.12 eV/Å. Atoms tagged 0 stayed where the potentials put them, and those tagged 2 moved as one body. The undoped stacks' and crystalline oxides' values were calculated beforehand in the DFT code, with the same PAW files. A threshold shift is the vacuum step of a blank, which is the same stack with a layer of HfO₂, less this stack's.", "check_against_measurements": "This method missed its check: for six elements, differences between mean shifts were 0.32 V off, where 0.25 was allowed and predicting no change gives 0.44. That supports a large change's direction, and not its size. The other quantities are unchecked. No measured shift was compared for Li. Measured with Sr alone, in other stacks: the most negative of five caps of unknown dose (Kirsch et al., Applied Physics Letters, 2008), whose shifts were 0.25 to 0.6 V in size (Sivasubramani et al., VLSI Symposium 2007).", "limits": "There is no silicon channel, gate metal or fixed charge, and the layer was put at the interface by hand. The potentials have no explicit long-range electrostatics. PET-MAD's energies favour large dipoles more than r²SCAN's do, so it probably exaggerates differences between layers. The slab's free faces can set its gap. The melt's height is fixed by an assumed volume for each oxide, which the added thickness mostly repeats.", "note": "This is one small glass. Its step scatters from glass to glass by 0.6 to 1.2 V, depending on the layer, so only the mean of many is a prediction. A state's shares are as the DFT code divides it among the atoms, and another division would give other shares.", "zero_of_the_shifts": "The blank only adds HfO₂ to HfO₂, which should shift nothing, yet its vacuum step lies 0.26 ± 0.05 V from that of the stack with no layer, for an unknown cause. So the zero of these shifts is unsure by about that much, and those from the blank were mostly more negative than the measured ones.", "threshold_shift_of_all_cells_V": {"mean": -0.884, "standard_error": 0.082, "cells": 128, "mean_from_the_stack_with_no_layer": -0.619}, "r2SCAN": {"vacuum_step_hafnia_less_silica_eV": 0.342, "slab_gap_eV": 3.696, "highest_filled_state_shares": {"O": 0.95, "Si": 0.02, "Hf": 0.0, "Li": 0.01, "Sr": 0.02}, "lowest_empty_state_shares": {"O": 0.64, "Si": 0.34, "Hf": 0.0, "Li": 0.01, "Sr": 0.0}, "threshold_shift_V": -1.95, "largest_force_left_eV_per_angstrom": 0.087, "dopants": {"Li": {"effective_coordination_number": 2.86, "oxygen_bond_angstrom": 1.918, "share_of_its_oxygens_on_Si": 1.0, "share_of_its_oxygens_on_Hf": 0.09}, "Sr": {"effective_coordination_number": 5.3, "oxygen_bond_angstrom": 2.571, "share_of_its_oxygens_on_Si": 0.6, "share_of_its_oxygens_on_Hf": 0.45}}, "Si_O_Si_bridges": 42, "oxygens_on_one_Si": 12, "O_O_bonds": 0}, "structure_from_the_learned_potentials": {"cell_angstrom": [10.5, 10.5, 28.0], "elements": "O O O Si O Si O Si O O O Si Si O Si O Si O O Si O O O Si Si O O O Si Si O Si O Si O Si O Si O Si O O Si O Si O O O O Si O O O O O O O O O O Si O Si O Si O O O O O Si O Hf Hf O Hf O O O O O O Hf O Hf Hf O Hf O Hf O O O O O Hf Hf Hf O O Hf O Hf O O O O Hf Hf O O O Hf O O O Hf O O Hf O O O Hf O O O O O O Hf O Hf O O O Hf O O Hf O O Hf O O O O Li Sr Sr Li O O O Li Li Sr Sr", "tags": "11101001101000111110100100000011100101010110010010110101001111001000111022211212212212111122111211121212112121212212112221222121211121221212122111111111111111", "positions_angstrom": [[2.648, 5.787, 9.761], [6.412, 0.949, 11.409], [4.476, 0.575, 9.704], [3.048, 6.274, 8.339], [5.788, 5.848, 9.692], [3.704, 4.766, 5.874], [3.866, 1.414, 7.384], [4.821, 1.03, 11.238], [2.146, 9.288, 17.192], [5.513, 8.206, 5.259], [7.984, 9.514, 11.478], [8.765, 9.824, 6.192], [5.03, 0.634, 8.201], [2.208, 0.648, 5.435], [3.709, 5.33, 14.541], [6.464, 4.325, 11.678], [5.652, 7.253, 8.875], [0.365, 6.927, 10.549], [8.398, 1.358, 9.753], [8.962, 6.721, 6.383], [3.164, 7.775, 11.941], [8.94, 5.704, 7.663], [10.147, 10.12, 5.348], [7.029, 5.416, 10.681], [7.987, 1.631, 8.179], [7.657, 6.452, 5.412], [0.04, 3.918, 8.82], [5.44, 9.821, 7.31], [5.764, 9.775, 5.703], [8.961, 4.293, 8.459], [3.962, 10.49, 12.114], [6.872, 8.334, 11.305], [2.329, 3.166, 9.982], [3.611, 1.467, 5.784], [2.461, 5.691, 5.271], [4.064, 8.904, 12.561], [8.666, 0.412, 7.382], [7.979, 0.675, 11.186], [1.766, 6.825, 7.518], [0.765, 10.132, 9.016], [6.324, 6.992, 7.457], [8.147, 4.626, 9.808], [5.361, 3.662, 12.66], [6.371, 1.542, 8.251], [6.106, 6.777, 5.851], [7.508, 6.82, 11.385], [8.414, 3.063, 7.529], [5.112, 5.533, 5.448], [0.724, 1.246, 9.024], [1.471, 6.856, 5.909], [6.256, 8.441, 9.779], [9.963, 9.427, 9.742], [4.819, 0.511, 5.107], [4.52, 2.543, 11.772], [8.879, 8.308, 6.788], [4.24, 4.786, 13.025], [3.632, 4.993, 7.494], [3.628, 3.132, 5.462], [0.382, 8.779, 12.4], [0.113, 2.689, 11.155], [0.399, 8.492, 10.835], [5.68, 8.54, 12.385], [1.202, 9.896, 5.854], [1.726, 8.403, 5.374], [10.275, 2.211, 12.698], [1.096, 9.805, 7.458], [4.09, 7.516, 8.538], [7.354, 10.024, 5.375], [8.848, 1.3, 12.398], [1.763, 9.269, 10.01], [0.866, 2.699, 9.731], [10.402, 6.494, 5.641], [4.114, 9.362, 22.459], [9.371, 9.357, 22.471], [5.26, 0.609, 22.893], [3.313, 9.091, 18.706], [1.578, 4.007, 19.23], [0.334, 2.357, 21.074], [2.128, 5.442, 14.284], [5.586, 5.861, 21.074], [5.257, 4.112, 22.888], [4.026, 7.083, 18.698], [4.11, 5.858, 22.458], [8.116, 2.357, 20.888], [5.8, 0.404, 17.215], [1.452, 0.609, 21.356], [6.838, 4.147, 19.242], [0.389, 8.114, 17.117], [4.041, 4.406, 18.52], [5.634, 5.828, 18.729], [0.337, 9.359, 21.075], [8.112, 5.861, 20.887], [1.902, 2.088, 16.968], [0.207, 10.121, 15.972], [6.597, 2.41, 17.051], [1.446, 7.608, 21.352], [6.335, 3.968, 15.78], [2.921, 2.451, 18.682], [6.704, 7.565, 19.276], [2.82, 0.614, 22.831], [0.416, 0.741, 17.609], [0.014, 7.603, 22.886], [2.398, 5.808, 18.698], [5.256, 7.609, 22.889], [6.342, 5.817, 16.907], [7.01, 7.993, 14.95], [8.075, 0.609, 22.849], [5.142, 8.51, 15.405], [4.111, 2.358, 22.46], [1.661, 0.783, 19.243], [2.859, 5.855, 20.869], [9.505, 2.149, 17.855], [1.448, 4.107, 21.353], [2.865, 9.37, 20.871], [4.186, 0.798, 18.434], [5.592, 9.362, 21.079], [7.817, 2.429, 18.773], [4.408, 6.711, 14.983], [2.817, 4.11, 22.827], [9.368, 2.355, 22.47], [0.332, 5.856, 21.07], [8.196, 4.843, 15.519], [8.071, 7.61, 22.844], [6.702, 4.11, 21.37], [0.013, 4.106, 22.888], [10.022, 9.589, 18.46], [2.864, 2.357, 20.87], [8.956, 7.379, 17.776], [2.817, 7.611, 22.821], [7.028, 0.633, 19.198], [8.116, 9.004, 18.727], [7.448, 9.768, 17.068], [9.366, 5.855, 22.469], [9.939, 7.453, 15.397], [8.07, 4.108, 22.844], [8.12, 9.367, 20.888], [8.133, 6.78, 16.008], [0.018, 0.606, 22.891], [1.617, 7.71, 19.23], [6.706, 0.61, 21.373], [4.897, 8.989, 17.357], [5.591, 2.359, 21.08], [6.701, 7.61, 21.37], [10.243, 3.615, 13.451], [5.211, 0.14, 15.386], [1.293, 6.242, 17.112], [4.327, 4.229, 15.584], [1.82, 7.864, 13.346], [0.302, 4.457, 15.581], [2.531, 0.619, 14.875], [2.842, 7.773, 10.237], [0.694, 1.141, 13.445], [6.172, 3.172, 13.953], [3.591, 9.016, 14.116], [0.651, 5.917, 9.111], [3.722, 4.078, 9.517], [1.618, 4.975, 11.901], [9.429, 9.704, 13.995]]}, "structure_after_r2SCAN": {"cell_angstrom": [10.5, 10.5, 28.0], "elements": "O O O Si O Si O Si O O O Si Si O Si O Si O O Si O O O Si Si O O O Si Si O Si O Si O Si O Si O Si O O Si O Si O O O O Si O O O O O O O O O O Si O Si O Si O O O O O Si O Hf Hf O Hf O O O O O O Hf O Hf Hf O Hf O Hf O O O O O Hf Hf Hf O O Hf O Hf O O O O Hf Hf O O O Hf O O O Hf O O Hf O O O Hf O O O O O O Hf O Hf O O O Hf O O Hf O O Hf O O O O Li Sr Sr Li O O O Li Li Sr Sr", "tags": "11101001101000111110100100000011100101010110010010110101001111001000111022211212212212111122111211121212112121212212112221222121211121221212122111111111111111", "positions_angstrom": [[2.632, 5.836, 9.776], [6.401, 1.062, 11.405], [4.49, 0.574, 9.704], [3.048, 6.274, 8.339], [5.8, 5.887, 9.713], [3.704, 4.766, 5.874], [3.866, 1.414, 7.384], [4.812, 1.14, 11.206], [1.915, 9.45, 17.196], [5.513, 8.206, 5.259], [7.968, 9.609, 11.451], [8.765, 9.824, 6.192], [5.03, 0.634, 8.201], [2.208, 0.648, 5.435], [3.658, 5.548, 14.399], [6.503, 4.455, 11.76], [5.653, 7.278, 8.874], [0.32, 6.974, 10.508], [8.408, 1.41, 9.75], [8.962, 6.721, 6.383], [3.176, 7.911, 11.903], [8.94, 5.704, 7.663], [10.147, 10.12, 5.348], [7.056, 5.492, 10.7], [7.987, 1.631, 8.179], [7.657, 6.452, 5.412], [0.04, 3.918, 8.82], [5.44, 9.821, 7.31], [5.764, 9.775, 5.703], [8.961, 4.293, 8.459], [3.944, 10.652, 12.124], [6.853, 8.429, 11.28], [2.36, 3.184, 9.916], [3.611, 1.467, 5.784], [2.461, 5.691, 5.271], [4.041, 9.053, 12.543], [8.666, 0.412, 7.382], [7.961, 0.766, 11.189], [1.766, 6.825, 7.518], [0.764, 10.162, 9.008], [6.324, 6.992, 7.457], [8.151, 4.665, 9.816], [5.313, 3.776, 12.629], [6.371, 1.542, 8.251], [6.106, 6.777, 5.851], [7.516, 6.922, 11.367], [8.414, 3.063, 7.529], [5.112, 5.533, 5.448], [0.723, 1.272, 8.982], [1.471, 6.856, 5.909], [6.254, 8.492, 9.742], [9.962, 9.469, 9.734], [4.819, 0.511, 5.107], [4.548, 2.707, 11.608], [8.879, 8.308, 6.788], [4.146, 4.882, 12.91], [3.632, 4.993, 7.494], [3.628, 3.132, 5.462], [0.376, 8.806, 12.39], [0.157, 2.698, 11.137], [0.399, 8.534, 10.825], [5.663, 8.696, 12.34], [1.202, 9.896, 5.854], [1.726, 8.403, 5.374], [10.263, 2.284, 12.685], [1.096, 9.805, 7.458], [4.09, 7.516, 8.538], [7.354, 10.024, 5.375], [8.827, 1.402, 12.39], [1.763, 9.308, 9.999], [0.898, 2.713, 9.708], [10.402, 6.494, 5.641], [3.872, 9.494, 22.454], [9.128, 9.49, 22.466], [5.018, 0.742, 22.888], [3.09, 9.214, 18.699], [1.344, 4.138, 19.219], [0.092, 2.49, 21.07], [2.08, 5.781, 14.14], [5.344, 5.993, 21.069], [5.014, 4.244, 22.884], [3.811, 7.22, 18.716], [3.868, 5.991, 22.454], [7.874, 2.49, 20.884], [5.565, 0.542, 17.259], [1.209, 0.742, 21.352], [6.599, 4.287, 19.239], [0.189, 8.234, 17.144], [3.816, 4.534, 18.494], [5.427, 5.97, 18.724], [0.095, 9.491, 21.071], [7.87, 5.993, 20.883], [1.679, 2.203, 16.958], [-0.043, 10.204, 15.977], [6.352, 2.546, 17.059], [1.204, 7.74, 21.348], [6.139, 4.105, 15.779], [2.659, 2.575, 18.689], [6.486, 7.694, 19.267], [2.578, 0.746, 22.827], [0.168, 0.877, 17.587], [-0.229, 7.736, 22.882], [2.198, 5.928, 18.704], [5.014, 7.742, 22.885], [6.157, 5.964, 16.901], [6.988, 8.17, 14.9], [7.832, 0.742, 22.845], [5.116, 8.691, 15.388], [3.869, 2.491, 22.456], [1.382, 0.947, 19.237], [2.617, 5.988, 20.865], [9.251, 2.265, 17.862], [1.206, 4.24, 21.349], [2.623, 9.502, 20.867], [3.932, 0.897, 18.455], [5.349, 9.494, 21.075], [7.578, 2.57, 18.779], [4.486, 6.869, 14.781], [2.575, 4.243, 22.823], [9.126, 2.487, 22.466], [0.089, 5.988, 21.066], [7.993, 4.942, 15.479], [7.829, 7.742, 22.84], [6.46, 4.242, 21.366], [-0.229, 4.238, 22.884], [9.789, 9.738, 18.461], [2.622, 2.489, 20.866], [8.761, 7.512, 17.771], [2.575, 7.744, 22.817], [6.799, 0.762, 19.178], [7.899, 9.131, 18.733], [7.14, 9.808, 17.078], [9.124, 5.988, 22.465], [9.798, 7.463, 15.408], [7.828, 4.241, 22.84], [7.878, 9.499, 20.884], [7.963, 6.88, 16.007], [-0.224, 0.739, 22.887], [1.373, 7.841, 19.204], [6.464, 0.743, 21.369], [4.633, 9.114, 17.309], [5.348, 2.492, 21.076], [6.459, 7.743, 21.366], [10.232, 3.731, 13.371], [5.085, 0.302, 15.39], [1.16, 6.379, 17.083], [4.148, 4.436, 15.493], [1.893, 7.835, 13.368], [0.192, 4.748, 15.476], [2.383, 0.645, 14.98], [2.871, 7.829, 10.21], [0.653, 1.227, 13.469], [5.998, 3.243, 13.967], [3.556, 9.144, 14.095], [0.639, 5.971, 9.07], [3.782, 4.168, 9.887], [1.42, 5.076, 11.866], [9.338, 9.699, 13.96]]}, "run_times": ["melt and quench of 2 cells with the learned potential PET-MAD, 64 runs (158 atoms): 2,682 to 5,552 s each on 4 vCPUs (AMD EPYC, Intel Xeon).", "r²SCAN relaxation, 128 runs (158 atoms): 75 to 1,528 s each on 16 vCPUs (AMD EPYC, Intel Xeon).", "HSE06 single point, 4 runs (158 atoms): 374 to 922 s each on 16 vCPUs (AMD EPYC, Intel Xeon)."]}